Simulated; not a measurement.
{"material": "amorphous SiO₂/largely crystalline HfO₂ with an oxide layer of 75% Al and 25% Te", "family": "dipole layers between amorphous silica and largely crystalline hafnia", "design": {"dopant": "Al", "codopant": "Te", "share": 25}, "added_cations_1e14_per_cm2": {"Al": 5.44, "Te": 1.81}, "method": "Learned potentials made this structure. NEP89 quenched the two films, and PET-MAD relaxed them, and then, with every mass set to 25 u, melted the middle of the stack at 5000 K, held it at 3200 K for 4.5 ps, cooled it to 1400 K in 9 ps and then to 100 K, and relaxed it. r²SCAN at 500 eV (PAW, Γ point, dipole correction) then relaxed it for up to 12 steps, towards 0.12 eV/Å. Atoms tagged 0 stayed where the potentials put them, and those tagged 2 moved as one body. The undoped stacks' and crystalline oxides' values were calculated beforehand in the DFT code, with the same PAW files. A threshold shift is the vacuum step of a blank, which is the same stack with a layer of HfO₂, less this stack's.", "check_against_measurements": "This method missed its check: for six elements, differences between mean shifts were 0.32 V off, where 0.25 was allowed and predicting no change gives 0.44. That supports a large change's direction, and not its size. The other quantities are unchecked. Measured with Al alone, in other stacks: +40 mV for each 10¹⁴/cm² (Suarez-Segovia et al., IEEE Electron Device Letters), and +0.12 V for 0.56 nm of its oxide (Zheng et al., IEEE Transactions on Electron Devices, 2022). No measured shift was compared for Te.", "limits": "There is no silicon channel, gate metal or fixed charge, and the layer was put at the interface by hand. The potentials have no explicit long-range electrostatics. PET-MAD's energies favour large dipoles more than r²SCAN's do, so it probably exaggerates differences between layers. The slab's free faces can set its gap. The melt's height is fixed by an assumed volume for each oxide, which the added thickness mostly repeats.", "note": "This is one small glass. Its step scatters from glass to glass by 0.6 to 1.2 V, depending on the layer, so only the mean of many is a prediction. A state's shares are as the DFT code divides it among the atoms, and another division would give other shares.", "zero_of_the_shifts": "The blank only adds HfO₂ to HfO₂, which should shift nothing, yet its vacuum step lies 0.26 ± 0.05 V from that of the stack with no layer, for an unknown cause. So the zero of these shifts is unsure by about that much, and those from the blank were mostly more negative than the measured ones. This layer's mean shift is negative from the blank and positive from the stack with no layer, so the calculation doesn't show which way it moves a threshold.", "threshold_shift_of_all_cells_V": {"mean": -0.056, "standard_error": 0.079, "cells": 127, "mean_from_the_stack_with_no_layer": 0.21}, "r2SCAN": {"vacuum_step_hafnia_less_silica_eV": -2.281, "slab_gap_eV": 3.823, "highest_filled_state_shares": {"Si": 0.03, "O": 0.96, "Hf": 0.0, "Te": 0.0, "Al": 0.01}, "lowest_empty_state_shares": {"Si": 0.0, "O": 0.44, "Hf": 0.08, "Te": 0.47, "Al": 0.01}, "threshold_shift_V": 0.368, "largest_force_left_eV_per_angstrom": 1.763, "dopants": {"Al": {"effective_coordination_number": 4.18, "oxygen_bond_angstrom": 1.789, "share_of_its_oxygens_on_Si": 0.45, "share_of_its_oxygens_on_Hf": 0.45}, "Te": {"effective_coordination_number": 3.57, "oxygen_bond_angstrom": 1.972, "share_of_its_oxygens_on_Si": 0.0, "share_of_its_oxygens_on_Hf": 0.75}}, "Si_O_Si_bridges": 43, "oxygens_on_one_Si": 10, "O_O_bonds": 0}, "structure_from_the_learned_potentials": {"cell_angstrom": [10.5, 10.5, 29.0], "elements": "Si Si O O O O Si Si O Si Si Si O O Si O O O O O Si Si Si O Si Si O O Si Si O Si O O O O O Si Si O O O O O O O O O O O Si O Si O O O Si O O O Si O O O O O O O O Si Si O O O O O O O O Hf Hf O Hf Hf O O Hf O O Hf Hf O O O Hf O O O O O O O Hf O O Hf Hf Hf Hf O O Hf Hf O O O Hf Hf O O O O O O Hf O O Hf Hf O O O O Hf O O Hf O O O Hf O Hf O O Te O O Al Al O Al Al O Te O O O O O O Al Al O O", "tags": "010100010111011111010101011000001110111100011011101101011010000110011010122222112222222112211212121211111112222112212221112122121212211111221111111111111111111111111", "positions_angstrom": [[0.085, 1.847, 6.346], [1.035, 8.128, 9.39], [5.733, 1.923, 9.008], [1.205, 2.67, 11.478], [9.48, 2.924, 5.714], [9.494, 8.159, 6.285], [8.336, 3.964, 6.341], [2.274, 8.222, 12.128], [6.788, 7.422, 6.056], [2.827, 2.726, 11.403], [6.903, 2.012, 10.067], [3.543, 0.354, 13.424], [6.843, 3.628, 5.766], [4.315, 5.883, 14.107], [4.946, 7.27, 11.107], [5.792, 5.546, 16.382], [5.946, 8.113, 12.046], [2.921, 9.45, 12.938], [8.656, 5.58, 6.237], [8.018, 7.444, 13.556], [0.212, 9.227, 6.636], [10.38, 3.613, 11.558], [4.4, 2.756, 8.613], [9.216, 2.987, 12.544], [8.275, 7.118, 6.717], [8.708, 7.158, 9.857], [1.477, 8.785, 10.809], [4.267, 8.167, 5.274], [3.259, 9.254, 6.024], [3.869, 7.798, 8.393], [1.657, 8.867, 5.913], [5.261, 3.991, 6.028], [7.14, 1.982, 13.719], [8.124, 5.824, 10.545], [5.517, 5.774, 10.898], [4.216, 2.88, 5.402], [3.45, 7.207, 11.676], [6.572, 0.691, 12.865], [6.888, 4.967, 11.126], [3.476, 2.949, 9.925], [1.594, 2.156, 5.796], [10.28, 0.24, 6.149], [2.362, 7.375, 8.82], [4.838, 8.006, 9.661], [2.938, 0.646, 14.893], [8.092, 7.309, 8.338], [8.353, 1.585, 9.481], [3.307, 1.398, 12.202], [6.909, 3.581, 10.361], [3.715, 9.208, 7.595], [7.932, 3.428, 13.454], [8.321, 8.321, 10.947], [5.203, 6.975, 5.953], [7.039, 4.536, 12.67], [8.313, 3.641, 7.922], [7.59, 9.941, 12.955], [7.509, 8.412, 12.379], [0.012, 2.103, 7.947], [10.317, 7.092, 9.665], [4.516, 6.73, 7.393], [3.172, 1.799, 6.073], [5.078, 5.465, 5.328], [3.427, 1.845, 7.684], [0.173, 5.071, 12.139], [9.884, 3.65, 10.015], [3.462, 0.288, 5.517], [4.916, 3.97, 7.64], [5.175, 0.275, 13.561], [6.456, 1.133, 11.332], [9.313, 2.744, 8.815], [4.409, 5.384, 15.618], [0.502, 9.185, 8.255], [1.143, 2.4, 16.211], [4.411, 4.32, 21.913], [1.935, 2.565, 23.671], [4.744, 6.07, 23.725], [9.994, 2.563, 23.726], [1.935, 6.067, 23.672], [7.825, 0.199, 17.839], [9.32, 6.049, 18.288], [3.301, 9.567, 22.198], [7.184, 9.568, 23.669], [5.889, 7.816, 23.299], [0.637, 4.312, 23.3], [4.411, 0.818, 21.914], [1.884, 7.818, 21.712], [0.636, 7.813, 23.299], [3.006, 8.039, 18.174], [7.982, 4.308, 18.061], [0.64, 0.813, 23.301], [8.552, 9.566, 22.198], [8.304, 2.472, 19.887], [5.828, 6.246, 19.832], [9.664, 0.814, 21.913], [4.284, 2.553, 18.4], [7.134, 7.813, 21.712], [0.106, 4.44, 17.912], [1.935, 9.565, 23.671], [0.498, 9.411, 19.572], [7.185, 6.068, 23.672], [3.289, 6.016, 16.6], [2.986, 9.712, 20.103], [6.705, 4.358, 19.686], [5.01, 4.401, 18.527], [5.762, 2.481, 19.848], [1.626, 7.76, 19.596], [1.592, 4.363, 19.518], [3.3, 6.069, 22.198], [5.886, 0.816, 23.3], [4.743, 9.566, 23.725], [7.182, 2.565, 23.67], [4.264, 9.634, 18.542], [9.634, 9.543, 18.022], [9.994, 6.064, 23.723], [1.884, 4.316, 21.715], [8.78, 2.073, 16.448], [8.55, 2.563, 22.199], [8.551, 6.064, 22.198], [4.741, 2.57, 23.726], [8.294, 9.686, 20.094], [3.066, 2.458, 20.035], [9.431, 8.665, 15.818], [9.661, 4.312, 21.914], [6.246, 2.885, 16.695], [3.301, 2.568, 22.198], [7.134, 0.815, 21.714], [0.535, 2.701, 19.83], [5.886, 4.317, 23.301], [9.574, 2.727, 18.237], [7.131, 4.318, 21.715], [8.277, 5.969, 20.041], [1.884, 0.818, 21.713], [9.662, 7.815, 21.911], [6.931, 7.962, 19.638], [0.384, 7.543, 17.622], [3.041, 6.036, 19.919], [6.917, 0.772, 19.64], [1.327, 7.414, 13.137], [4.412, 7.818, 21.911], [9.994, 9.564, 23.725], [1.508, 0.852, 19.632], [0.464, 6.12, 19.724], [4.372, 6.367, 18.313], [5.692, 9.643, 19.986], [5.519, 8.061, 18.047], [7.1, 1.248, 16.266], [8.255, 6.146, 16.48], [8.107, 4.099, 14.88], [3.271, 4.535, 13.739], [8.669, 7.142, 15.116], [3.792, 3.802, 15.389], [7.295, 4.576, 16.354], [0.676, 5.849, 13.568], [2.63, 3.806, 17.865], [0.826, 8.11, 15.796], [0.873, 9.933, 16.612], [3.376, 3.997, 12.181], [10.364, 0.903, 18.386], [10.307, 6.484, 14.96], [2.801, 0.791, 17.918], [8.435, 7.919, 18.336], [2.058, 3.865, 16.127], [1.892, 0.862, 16.276], [5.374, 0.776, 17.943], [1.671, 4.709, 14.506]]}, "structure_after_r2SCAN": {"cell_angstrom": [10.5, 10.5, 29.0], "elements": "Si Si O O O O Si Si O Si Si Si O O Si O O O O O Si Si Si O Si Si O O Si Si O Si O O O O O Si Si O O O O O O O O O O O Si O Si O O O Si O O O Si O O O O O O O O Si Si O O O O O O O O Hf Hf O Hf Hf O O Hf O O Hf Hf O O O Hf O O O O O O O Hf O O Hf Hf Hf Hf O O Hf Hf O O O Hf Hf O O O O O O Hf O O Hf Hf O O O O Hf O O Hf O O O Hf O Hf O O Te O O Al Al O Al Al O Te O O O O O O Al Al O O", "tags": "010100010111011111010101011000001110111100011011101101011010000110011010122222112222222112211212121211111112222112212221112122121212211111221111111111111111111111111", "positions_angstrom": [[0.085, 1.847, 6.346], [1.08, 8.186, 9.394], [5.733, 1.923, 9.008], [1.313, 2.808, 11.465], [9.48, 2.924, 5.714], [9.494, 8.159, 6.285], [8.336, 3.964, 6.341], [2.369, 8.446, 12.068], [6.788, 7.422, 6.056], [2.927, 2.874, 11.39], [6.89, 2.194, 10.054], [3.694, 0.555, 13.362], [6.843, 3.628, 5.766], [4.551, 6.074, 13.99], [5.036, 7.448, 11.105], [6.136, 5.85, 16.209], [6.04, 8.354, 11.988], [2.995, 9.657, 12.942], [8.656, 5.58, 6.237], [8.119, 7.706, 13.528], [0.212, 9.227, 6.636], [10.487, 3.744, 11.501], [4.4, 2.756, 8.613], [9.336, 3.092, 12.479], [8.275, 7.118, 6.717], [8.752, 7.252, 9.848], [1.595, 8.975, 10.727], [4.267, 8.167, 5.274], [3.259, 9.254, 6.024], [3.869, 7.798, 8.393], [1.657, 8.867, 5.913], [5.261, 3.991, 6.028], [7.335, 2.157, 13.782], [8.198, 5.949, 10.617], [5.58, 5.94, 10.974], [4.216, 2.88, 5.402], [3.552, 7.418, 11.7], [6.704, 0.912, 12.883], [6.929, 5.087, 11.097], [3.519, 3.117, 9.904], [1.594, 2.156, 5.796], [10.28, 0.24, 6.149], [2.362, 7.375, 8.82], [4.879, 8.069, 9.618], [3.111, 1.004, 14.79], [8.092, 7.309, 8.338], [8.338, 1.662, 9.555], [3.459, 1.527, 12.102], [6.857, 3.791, 10.181], [3.715, 9.208, 7.595], [8.113, 3.594, 13.411], [8.388, 8.475, 10.876], [5.203, 6.975, 5.953], [7.095, 4.549, 12.608], [8.313, 3.641, 7.922], [7.735, 10.176, 12.851], [7.61, 8.632, 12.311], [0.012, 2.103, 7.947], [10.365, 7.167, 9.727], [4.516, 6.73, 7.393], [3.172, 1.799, 6.073], [5.078, 5.465, 5.328], [3.427, 1.845, 7.684], [0.287, 5.182, 12.14], [9.943, 3.703, 9.971], [3.462, 0.288, 5.517], [4.916, 3.97, 7.64], [5.318, 0.443, 13.567], [6.474, 1.487, 11.422], [9.313, 2.744, 8.815], [4.705, 5.682, 15.525], [0.502, 9.185, 8.255], [1.465, 2.807, 16.354], [5.01, 4.716, 21.798], [2.533, 2.961, 23.556], [5.342, 6.466, 23.61], [10.592, 2.958, 23.61], [2.533, 6.463, 23.556], [8.301, 0.516, 17.766], [9.849, 6.412, 18.09], [3.899, 9.962, 22.083], [7.782, 9.964, 23.554], [6.487, 8.212, 23.184], [1.236, 4.708, 23.185], [5.01, 1.214, 21.799], [2.482, 8.213, 21.597], [1.235, 8.209, 23.184], [3.557, 8.436, 18.082], [8.585, 4.625, 17.884], [1.238, 1.209, 23.185], [9.15, 9.962, 22.082], [8.86, 2.885, 19.766], [6.447, 6.648, 19.678], [10.262, 1.21, 21.798], [4.86, 2.987, 18.251], [7.732, 8.209, 21.597], [0.784, 4.915, 17.498], [2.533, 9.961, 23.556], [1.075, 9.786, 19.487], [7.784, 6.464, 23.557], [3.683, 6.402, 16.556], [3.558, 10.122, 20.003], [7.343, 4.712, 19.564], [5.605, 4.809, 18.449], [6.31, 2.867, 19.727], [2.185, 8.138, 19.489], [2.177, 4.79, 19.433], [3.898, 6.465, 22.083], [6.485, 1.212, 23.185], [5.341, 9.962, 23.609], [7.78, 2.961, 23.554], [4.79, 10.034, 18.438], [10.129, 9.929, 18.014], [10.593, 6.46, 23.607], [2.482, 4.712, 21.6], [9.202, 2.356, 16.316], [9.149, 2.959, 22.084], [9.149, 6.46, 22.082], [5.339, 2.965, 23.611], [8.884, 10.076, 19.99], [3.638, 2.828, 19.936], [9.712, 9.064, 15.646], [10.26, 4.708, 21.799], [6.688, 3.231, 16.652], [3.899, 2.964, 22.082], [7.732, 1.211, 21.598], [1.085, 3.171, 19.614], [6.484, 4.713, 23.186], [10.218, 3.116, 17.919], [7.729, 4.713, 21.6], [8.913, 6.25, 19.907], [2.482, 1.214, 21.598], [10.26, 8.211, 21.795], [7.451, 8.389, 19.524], [0.839, 7.95, 17.435], [3.635, 6.441, 19.825], [7.505, 1.209, 19.545], [1.373, 7.635, 13.012], [5.011, 8.214, 21.796], [10.592, 9.959, 23.609], [2.04, 1.272, 19.538], [1.033, 6.487, 19.535], [4.948, 6.762, 18.162], [6.25, 10.063, 19.869], [6.064, 8.478, 17.917], [7.512, 1.557, 16.197], [8.538, 6.53, 16.419], [8.396, 4.371, 14.759], [3.457, 4.724, 13.755], [8.913, 7.524, 15.042], [3.968, 4.132, 15.449], [7.672, 4.914, 16.258], [0.811, 6.062, 13.514], [3.191, 4.154, 17.833], [1.068, 8.53, 15.586], [1.177, 10.333, 16.502], [3.476, 4.102, 12.231], [10.827, 1.28, 18.399], [10.539, 6.823, 14.916], [3.247, 1.147, 17.795], [8.972, 8.26, 18.266], [2.18, 4.484, 16.304], [2.231, 1.251, 16.244], [5.875, 1.164, 17.819], [1.869, 5.025, 14.514]]}, "run_times": ["melt and quench of 2 cells with the learned potential PET-MAD, 64 runs (165 atoms): 1,908 to 4,987 s each on 4 vCPUs (AMD EPYC, Intel Xeon).", "r²SCAN relaxation, 128 runs (165 atoms): 108 to 736 s each on 16 vCPUs (AMD EPYC, Intel Xeon).", "HSE06 single point, 4 runs (165 atoms): 373 to 729 s each on 16 vCPUs (AMD EPYC, Intel Xeon)."]}